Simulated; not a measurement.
{"formula": "Fe2NiAl4", "space_group": "I4/mmm", "property": "electric field gradients and quadrupole couplings", "method": {"name": "r²SCAN", "program": "our DFT code", "known_error": "In our tests on 74 crystals, none a known magnet or with a U, 83 quadrupole couplings lay typically 10% from the measured ones, but small ones can be far off, and in four salts with nearly degenerate d orbitals Fe's Mössbauer splittings were mostly 1.6 to 3 times too large."}, "notes": ["The gradients are for atoms at rest. Vzz is the tensor's principal value of largest size. A coupling is the size of eQVzz/h, for the isotope's tabulated quadrupole moment Q (Stone, IAEA, INDC(NDS)-0833, 2021).", "The gradient at Ni is less sure than the known error says. In our repeats of gradients over 0.3 × 10²¹ V/m² that passed our other checks, our DFT code's and VASP's sizes differed by over a quarter at 17 of 48 sites of Ni and 12 of 44 of Ir, against 4% of all others.", "The gradients are those of the magnetic state, whose order, uneven filling of the orbitals or slight distortion can give a site a gradient or an asymmetry that the structure's symmetry forbids. Where it makes a site's atoms differ, the largest is given. An NQR line leaves out the hyperfine field of that order, which would split it.", "The remaining notes are on the crystal's structure and ground state.", "r²SCAN puts the magnetic metals Cr, Fe and Co too low in energy beside many of their compounds, so one that has been made can seem unstable, most of all where that element is among its competing phases.", "r²SCAN can give a metal moments that are too large, or that the real one lacks, and can choose the wrong order."], "caution": "Some of these results are doubtful; see the notes after them.", "values": {"sites": {"Fe": {"Vzz_1e21_V_per_m2": 3.18, "asymmetry": 0.09}, "Ni": {"Vzz_1e21_V_per_m2": 2.4, "asymmetry": 0.0, "isotope": "61Ni", "quadrupole_coupling_size_MHz": 9.41, "highest_NQR_line_MHz": 4.71}, "Al": {"Vzz_1e21_V_per_m2": 2.97, "asymmetry": 0.52, "Vzz_axis": "at 60° to its shortest bond (to Ni)", "isotope": "27Al", "quadrupole_coupling_size_MHz": 10.5, "highest_NQR_line_MHz": 3.01}}}, "structure": {"cell": {"a": 5.767, "c": 5.691}, "sites": [["Fe", "4c", 0, 0.5, 0], ["Ni", "2a", 0, 0, 0], ["Al", "8f", 0.25, 0.25, 0.25]], "relaxed_in": "r²SCAN", "starting_structure": "a calculated one from the Alexandria database"}, "ground_state": {"method": "r²SCAN", "program": "our DFT code", "energy_above_hull_meV_per_atom": 77, "magnetic_order": "antiferromagnetic"}, "notes_on_the_results": {"notes": ["By Löwdin's projections, Al's p orbital along the axis of Vzz holds 0.69 electrons, and the two across it 0.82 each on average. These counts move charge from anions to cations, so they compare only between sites with like neighbours, and to about 0.03 electron. In our tests an imbalance of under 0.2 electron followed the gradient poorly.", "At Fe and Ni, a coarser mesh of k-points may change the gradient by up to a quarter, or by 0.04 × 10²¹ V/m² where it is small."]}, "run_times": {"this_property": ["Our DFT code, r²SCAN single point with electric field gradients, 2 runs (7 atoms, spin-polarised): 38 s (1,944 k-points) and 53 s (4,000 k-points) on 16 vCPUs (AMD EPYC).", "Our DFT code, r²SCAN single point (7 atoms, 864 k-points, spin-polarised): 21 s on 16 vCPUs (Intel Xeon).", "Together these used 30 vCPU-minutes."]}}